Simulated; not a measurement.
{"formula": "CsK3Na2Bi2", "space_group": "P3m1", "property": "band gap", "method": {"name": "HSE06, without phonons or spin–orbit coupling, but for the values that name the coupling", "program": "dft", "known_error": "In our tests on 27 semiconductors to which it gave under 1 eV, HSE06 missed the measured gap by 0.2 eV on average."}, "notes": ["The change that spin–orbit coupling makes to the gap is from HSE06 made self-consistent with it.", "In our tests on 16 gaps under 4 eV, HSE06 with the coupling was 0.2 eV narrower than measured on average, and it can be 1 eV narrower in an ionic crystal."], "caution": "Some of these results are doubtful; see the notes after them.", "structure": {"cell": {"a": 5.724, "c": 11.548}, "sites": [["Cs", "1a", 0, 0, 0], ["K", "1a", 0, 0, 0.3317], ["K", "1b", "1/3", "2/3", 0.497], ["K", "1b", "1/3", "2/3", 0.8176], ["Na", "1c", "2/3", "1/3", 0.1872], ["Na", "1c", "2/3", "1/3", 0.6516], ["Bi", "1a", 0, 0, 0.6552], ["Bi", "1b", "1/3", "2/3", 0.1778]], "relaxed_in": "r²SCAN+rVV10", "starting_structure": "a calculated one from the Open Quantum Materials Database"}, "values": {"band_gap_eV": 0.44, "gap_type": "direct", "valence_top_at": "Γ", "conduction_bottom_at": "Γ", "least_direct_gap_eV": 0.44, "band_gap_with_spin_orbit_eV": 0.0}, "ground_state": {"method": "r²SCAN+rVV10", "program": "dft", "energy_above_hull_meV_per_atom": 24, "band_gap_eV": 0.37, "band_gap_with_spin_orbit_eV": 0.0, "magnetic_order": "none"}, "notes_on_the_results": {"notes": ["With the coupling, any gap is under 0.05 eV."]}, "run_times": {"this_property": ["HSE06 single point with band energies, 3 runs (8 atoms): from 13 s (18 k-points, bands at 2 k-points) to 40 s (75 k-points, bands at 5 k-points) on 16 vCPUs, summing to 79 s.", "HSE06+SOC single point with band energies (8 atoms, 36 k-points, bands at 1 k-point): 2.1 min on 16 vCPUs (Intel Xeon).", "Together these used 54 vCPU-minutes."]}}